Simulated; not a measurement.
{"material": "amorphous SiO₂/largely crystalline HfO₂ with an oxide layer of 50% Ce and 50% Y", "family": "dipole layers between amorphous silica and largely crystalline hafnia", "design": {"dopant": "Y", "codopant": "Ce", "share": 50}, "added_cations_1e14_per_cm2": {"Ce": 3.63, "Y": 3.63}, "method": "Learned potentials made this structure. NEP89 quenched the two films, and PET-MAD relaxed them, and then, with every mass set to 25 u, melted the middle of the stack at 5000 K, held it at 3200 K for 4.5 ps, cooled it to 1400 K in 9 ps and then to 100 K, and relaxed it. r²SCAN at 500 eV (PAW, Γ point, dipole correction) then relaxed it for up to 12 steps, towards 0.12 eV/Å. Atoms tagged 0 stayed where the potentials put them, and those tagged 2 moved as one body. The undoped stacks' and crystalline oxides' values were calculated beforehand in the DFT code, with the same PAW files. A threshold shift is the vacuum step of a blank, which is the same stack with a layer of HfO₂, less this stack's.", "check_against_measurements": "This method missed its check: for six elements, differences between mean shifts were 0.32 V off, where 0.25 was allowed and predicting no change gives 0.44. That supports a large change's direction, and not its size. The other quantities are unchecked. No measured shift was compared for Ce. Measured with Y alone, in other stacks: −0.14 V for 0.1 nm of its oxide, and −0.22 V for 0.7 nm (Zheng et al., IEEE Transactions on Electron Devices, 2022).", "limits": "There is no silicon channel, gate metal or fixed charge, and the layer was put at the interface by hand. The potentials have no explicit long-range electrostatics. PET-MAD's energies favour large dipoles more than r²SCAN's do, so it probably exaggerates differences between layers. The slab's free faces can set its gap. The melt's height is fixed by an assumed volume for each oxide, which the added thickness mostly repeats.", "note": "This is one small glass. Its step scatters from glass to glass by 0.6 to 1.2 V, depending on the layer, so only the mean of many is a prediction. A state's shares are as the DFT code divides it among the atoms, and another division would give other shares.", "zero_of_the_shifts": "The blank only adds HfO₂ to HfO₂, which should shift nothing, yet its vacuum step lies 0.26 ± 0.05 V from that of the stack with no layer, for an unknown cause. So the zero of these shifts is unsure by about that much, and those from the blank were mostly more negative than the measured ones.", "threshold_shift_of_all_cells_V": {"mean": -0.413, "standard_error": 0.062, "cells": 125, "mean_from_the_stack_with_no_layer": -0.145}, "r2SCAN": {"vacuum_step_hafnia_less_silica_eV": -0.649, "slab_gap_eV": 1.588, "highest_filled_state_shares": {"O": 0.93, "Si": 0.0, "Hf": 0.03, "Ce": 0.03, "Y": 0.01}, "lowest_empty_state_shares": {"O": 0.03, "Si": 0.0, "Hf": 0.0, "Ce": 0.97, "Y": 0.0}, "threshold_shift_V": -0.995, "largest_force_left_eV_per_angstrom": 0.151, "dopants": {"Ce": {"effective_coordination_number": 3.75, "oxygen_bond_angstrom": 2.109, "share_of_its_oxygens_on_Si": 0.25, "share_of_its_oxygens_on_Hf": 0.56}, "Y": {"effective_coordination_number": 4.89, "oxygen_bond_angstrom": 2.222, "share_of_its_oxygens_on_Si": 0.58, "share_of_its_oxygens_on_Hf": 0.32}}, "Si_O_Si_bridges": 39, "oxygens_on_one_Si": 18, "O_O_bonds": 0}, "structure_from_the_learned_potentials": {"cell_angstrom": [10.5, 10.5, 30.0], "elements": "O O O O O O Si Si Si O O O Si O Si Si Si Si O O O O O Si O O O Si O O Si O O O Si O O O Si O O Si O O O O O Si Si O Si O O O O O Si O O Si O Si O Si Si Si O O Si O O O O Hf Hf O Hf Hf O O Hf O O O Hf O O O O O O O Hf O Hf O O O O O Hf Hf O O O Hf Hf Hf O Hf O Hf O O O Hf O Hf O O O O O Hf O O O O O Hf O O Hf O Hf O O O Hf O O Hf Hf O Ce O O O Ce O O O O O Ce O O O Y O O Y Y O Ce Y", "tags": "1100110000001101000110000111010110110110110000010000101110000101010101111222211212222121212221212122212221121111211212122121111222121111111122121111111111111111111111", "positions_angstrom": [[1.021, 9.214, 18.611], [4.424, 3.826, 12.638], [2.245, 6.961, 6.253], [9.739, 0.756, 5.466], [1.843, 0.699, 11.353], [6.678, 10.308, 10.643], [4.377, 3.445, 7.034], [8.325, 4.834, 6.814], [2.793, 5.748, 7.181], [3.972, 4.904, 6.402], [1.731, 2.239, 9.104], [9.006, 8.667, 5.794], [3.581, 8.369, 12.24], [2.013, 8.466, 11.876], [6.05, 4.673, 9.042], [7.088, 0.373, 12.188], [5.438, 9.182, 6.87], [8.047, 7.608, 6.591], [8.058, 1.578, 7.237], [4.205, 9.75, 12.734], [4.291, 7.867, 10.812], [2.16, 9.079, 8.003], [0.265, 2.458, 7.043], [9.608, 6.411, 8.825], [4.755, 3.789, 8.594], [7.081, 4.056, 10.141], [5.803, 4.936, 16.627], [1.042, 9.754, 11.621], [3.973, 8.956, 6.195], [10.304, 2.372, 13.85], [6.451, 1.424, 7.115], [4.147, 0.534, 10.321], [10.386, 7.134, 18.105], [10.213, 9.863, 7.673], [9.531, 2.335, 12.43], [10.398, 2.399, 11.044], [1.187, 9.284, 5.596], [5.574, 6.093, 9.652], [2.999, 4.482, 12.194], [9.506, 5.06, 7.927], [9.135, 5.815, 10.295], [0.074, 8.608, 17.365], [5.422, 9.258, 8.513], [1.712, 4.614, 7.653], [3.032, 2.526, 6.92], [6.487, 8.022, 6.464], [5.645, 2.652, 6.402], [4.006, 6.501, 9.966], [9.346, 2.083, 6.377], [3.34, 6.514, 8.494], [2.411, 8.58, 6.468], [6.914, 4.845, 7.661], [4.289, 7.092, 19.085], [8.411, 7.38, 8.2], [0.492, 9.538, 10.102], [7.033, 9.452, 12.973], [1.421, 2.112, 10.668], [0.404, 7.352, 8.597], [8.251, 6.157, 5.877], [1.647, 2.975, 7.675], [6.047, 0.08, 6.311], [5.422, 0.588, 19.041], [5.942, 1.275, 8.647], [8.092, 4.862, 11.166], [10.173, 9.781, 6.052], [5.424, 0.075, 9.566], [8.738, 3.546, 5.893], [6.078, 1.543, 12.656], [0.667, 8.96, 8.617], [7.206, 5.828, 12.105], [0.331, 10.038, 13.013], [3.924, 7.377, 13.477], [3.211, 5.5, 10.926], [2.03, 4.505, 23.002], [9.027, 4.498, 23.008], [0.278, 0.363, 22.71], [0.283, 7.088, 24.103], [7.415, 8.398, 20.276], [5.57, 9.003, 20.941], [7.281, 5.614, 22.723], [5.492, 6.666, 17.445], [7.281, 0.364, 22.717], [5.532, 5.944, 24.534], [0.262, 3.085, 22.519], [3.779, 1.835, 24.103], [7.335, 4.199, 18.847], [2.028, 0.695, 24.52], [6.842, 10.222, 19.062], [5.527, 3.133, 24.487], [0.863, 8.814, 15.97], [2.038, 8.388, 24.466], [3.797, 8.337, 22.514], [0.274, 1.836, 24.102], [9.137, 7.04, 20.455], [3.788, 7.09, 24.102], [8.968, 4.327, 20.862], [9.034, 8.385, 24.48], [2.29, 1.89, 20.202], [2.034, 5.948, 24.526], [2.022, 3.135, 24.469], [5.534, 9.75, 22.998], [0.329, 8.175, 20.364], [9.03, 0.69, 24.528], [3.783, 0.364, 22.708], [5.538, 8.386, 24.478], [7.181, 3.105, 20.481], [7.248, 3.598, 16.849], [5.533, 4.499, 23.01], [1.977, 9.602, 20.864], [3.754, 3.295, 20.391], [1.958, 7.065, 20.248], [4.061, 1.429, 16.02], [5.525, 0.69, 24.525], [9.074, 9.584, 20.608], [8.116, 1.859, 17.41], [7.277, 1.836, 24.11], [8.745, 1.857, 20.334], [9.029, 9.749, 23.001], [0.202, 1.384, 18.912], [9.036, 5.943, 24.532], [3.787, 3.086, 22.521], [1.407, 5.063, 16.38], [3.785, 5.612, 22.718], [2.024, 0.472, 18.847], [4.614, 10.196, 15.661], [2.018, 4.261, 20.923], [0.188, 4.438, 18.978], [9.021, 3.133, 24.485], [7.275, 3.083, 22.525], [2.031, 9.754, 22.994], [2.815, 1.416, 14.318], [0.28, 5.611, 22.717], [3.681, 8.412, 20.38], [5.172, 1.528, 17.757], [8.793, 0.595, 18.692], [3.422, 6.768, 16.62], [5.497, 4.269, 20.954], [5.508, 1.735, 20.243], [0.245, 2.985, 20.32], [2.123, 5.024, 13.374], [0.277, 8.336, 22.517], [7.286, 7.09, 24.109], [8.92, 5.575, 18.963], [7.287, 8.334, 22.519], [6.324, 3.741, 13.686], [7.15, 7.005, 18.839], [8.833, 4.909, 16.978], [7.978, 3.717, 14.898], [7.181, 7.919, 11.04], [8.658, 3.746, 12.211], [6.26, 7.786, 16.136], [5.556, 2.671, 15.279], [3.565, 4.148, 18.618], [9.271, 9.547, 17.475], [2.199, 5.668, 18.338], [0.077, 6.378, 14.475], [2.244, 1.015, 16.95], [4.032, 10.164, 19.166], [0.969, 0.481, 14.846], [8.54, 1.077, 12.226], [2.4, 3.111, 11.476], [10.116, 4.471, 15.227], [5.502, 8.778, 14.487], [8.902, 8.392, 11.024], [1.985, 6.729, 14.95], [3.881, 1.381, 12.343]]}, "structure_after_r2SCAN": {"cell_angstrom": [10.5, 10.5, 30.0], "elements": "O O O O O O Si Si Si O O O Si O Si Si Si Si O O O O O Si O O O Si O O Si O O O Si O O O Si O O Si O O O O O Si Si O Si O O O O O Si O O Si O Si O Si Si Si O O Si O O O O Hf Hf O Hf Hf O O Hf O O O Hf O O O O O O O Hf O Hf O O O O O Hf Hf O O O Hf Hf Hf O Hf O Hf O O O Hf O Hf O O O O O Hf O O O O O Hf O O Hf O Hf O O O Hf O O Hf Hf O Ce O O O Ce O O O O O Ce O O O Y O O Y Y O Ce Y", "tags": "1100110000001101000110000111010110110110110000010000101110000101010101111222211212222121212221212122212221121111211212122121111222121111111122121111111111111111111111", "positions_angstrom": [[0.737, 9.222, 18.317], [4.489, 3.778, 12.273], [2.245, 6.961, 6.253], [9.739, 0.756, 5.466], [1.79, 0.704, 11.356], [6.609, 10.302, 10.645], [4.377, 3.445, 7.034], [8.325, 4.834, 6.814], [2.793, 5.748, 7.181], [3.972, 4.904, 6.402], [1.731, 2.239, 9.104], [9.006, 8.667, 5.794], [3.619, 8.398, 12.213], [2.036, 8.511, 11.923], [6.05, 4.673, 9.042], [7.034, 0.408, 12.166], [5.438, 9.182, 6.87], [8.047, 7.608, 6.591], [8.058, 1.578, 7.237], [4.287, 9.771, 12.656], [4.29, 7.889, 10.772], [2.16, 9.079, 8.003], [0.265, 2.458, 7.043], [9.608, 6.411, 8.825], [4.755, 3.789, 8.594], [7.09, 4.077, 10.138], [5.744, 4.998, 15.932], [1.016, 9.751, 11.609], [3.973, 8.956, 6.195], [10.226, 2.341, 13.77], [6.451, 1.424, 7.115], [4.079, 0.53, 10.249], [10.052, 7.156, 17.846], [10.213, 9.863, 7.673], [9.453, 2.345, 12.351], [10.328, 2.393, 10.968], [1.187, 9.284, 5.596], [5.568, 6.088, 9.666], [3.024, 4.457, 12.071], [9.506, 5.06, 7.927], [9.161, 5.809, 10.296], [-0.187, 8.597, 17.072], [5.422, 9.258, 8.513], [1.712, 4.614, 7.653], [3.032, 2.526, 6.92], [6.487, 8.022, 6.464], [5.645, 2.652, 6.402], [4.006, 6.516, 9.949], [9.346, 2.083, 6.377], [3.34, 6.514, 8.494], [2.411, 8.58, 6.468], [6.914, 4.845, 7.661], [4.049, 7.066, 18.86], [8.411, 7.38, 8.2], [0.499, 9.519, 10.095], [7.064, 9.476, 12.952], [1.359, 2.102, 10.65], [0.404, 7.352, 8.597], [8.251, 6.157, 5.877], [1.647, 2.975, 7.675], [6.047, 0.08, 6.311], [5.181, 0.612, 18.797], [5.942, 1.275, 8.647], [8.096, 4.889, 11.157], [10.173, 9.781, 6.052], [5.389, 0.076, 9.546], [8.738, 3.546, 5.893], [6.04, 1.56, 12.647], [0.667, 8.96, 8.617], [7.195, 5.865, 12.084], [0.174, 9.976, 12.922], [3.975, 7.398, 13.428], [3.134, 5.547, 10.868], [1.745, 4.58, 22.679], [8.742, 4.574, 22.685], [-0.006, 0.438, 22.387], [-0.001, 7.163, 23.78], [7.119, 8.404, 19.983], [5.29, 9.043, 20.627], [6.997, 5.689, 22.4], [5.214, 6.485, 17.207], [6.997, 0.44, 22.394], [5.248, 6.02, 24.211], [-0.022, 3.16, 22.196], [3.495, 1.91, 23.78], [6.888, 4.257, 18.534], [1.744, 0.77, 24.197], [6.582, 10.226, 18.78], [5.242, 3.208, 24.164], [0.677, 8.719, 15.716], [1.754, 8.463, 24.143], [3.513, 8.412, 22.192], [-0.01, 1.912, 23.779], [8.858, 7.074, 20.206], [3.504, 7.165, 23.779], [8.63, 4.386, 20.519], [8.749, 8.46, 24.157], [1.994, 1.952, 19.932], [1.75, 6.023, 24.203], [1.737, 3.21, 24.146], [5.249, 9.825, 22.675], [0.032, 8.192, 20.068], [8.745, 0.765, 24.205], [3.498, 0.44, 22.385], [5.254, 8.462, 24.155], [6.896, 3.124, 20.177], [6.948, 3.486, 16.645], [5.248, 4.574, 22.688], [1.7, 9.67, 20.532], [3.508, 3.321, 20.087], [1.678, 7.124, 19.972], [3.823, 1.418, 15.856], [5.24, 0.765, 24.203], [8.801, 9.619, 20.236], [7.843, 1.802, 17.199], [6.993, 1.911, 23.787], [8.491, 1.903, 20.043], [8.744, 9.824, 22.678], [-0.059, 1.411, 18.625], [8.752, 6.018, 24.209], [3.503, 3.161, 22.199], [1.145, 5.081, 16.193], [3.501, 5.687, 22.395], [1.74, 0.467, 18.65], [4.43, 10.181, 15.615], [1.795, 4.352, 20.558], [-0.088, 4.456, 18.703], [8.736, 3.208, 24.163], [6.991, 3.158, 22.202], [1.747, 9.829, 22.672], [2.659, 1.334, 14.136], [-0.005, 5.686, 22.394], [3.424, 8.442, 20.07], [4.986, 1.643, 17.565], [8.57, 0.552, 18.46], [3.244, 6.645, 16.443], [5.228, 4.307, 20.643], [5.252, 1.716, 20.035], [-0.027, 3.006, 20.011], [2.347, 4.962, 13.387], [-0.007, 8.411, 22.194], [7.001, 7.165, 23.786], [8.589, 5.599, 18.702], [7.003, 8.409, 22.197], [6.097, 4.0, 13.712], [6.872, 6.954, 18.624], [8.541, 4.826, 16.771], [7.791, 3.488, 14.736], [7.142, 7.962, 11.092], [8.671, 3.798, 12.203], [6.011, 7.789, 16.148], [5.257, 2.653, 15.082], [3.439, 4.205, 18.314], [9.052, 9.602, 17.09], [1.932, 5.656, 18.162], [-0.07, 6.2, 14.126], [1.999, 1.02, 16.751], [3.775, 10.212, 18.869], [0.788, 0.464, 14.722], [8.488, 1.09, 12.113], [2.291, 3.13, 11.456], [9.889, 4.412, 15.078], [5.487, 8.866, 14.474], [8.84, 8.399, 10.809], [1.813, 6.677, 14.731], [3.878, 1.4, 12.264]]}, "run_times": ["melt and quench of 2 cells with the learned potential PET-MAD, 64 runs (166 atoms): 2,122 to 6,489 s each on 4 vCPUs (AMD EPYC, Intel Xeon).", "r²SCAN relaxation, 128 runs (166 atoms): 437 to 18,633 s each on 16 vCPUs (AMD EPYC, Intel Xeon).", "HSE06 single point, 4 runs (166 atoms): 492 to 839 s each on 16 vCPUs (AMD EPYC)."]}